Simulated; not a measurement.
{"formula": "Mo5Cr4", "space_group": "I4/mmm", "property": "relaxed structure and formation energy", "method": {"name": "r²SCAN", "program": "dft", "known_error": "On magnetic metals in our tests, it missed measured formation enthalpies by 0.08 eV per atom and volumes by 2% on average. Its competing phases and elements may have used any of our builds. Put on one zero, their energies agreed within 0.13 meV per atom in nine of ten, but about one magnetic run in fifty ended in another state."}, "notes": ["A learned potential took the relaxation's first steps, and DFT finished it. No distortion of lower symmetry was looked for, except any that an order of spins or orbitals brings, so the crystal may be unstable against one.", "The hull is built from a list of measured and predicted phases of these elements, in the same method. Most of those were relaxed by a learned potential and then loosely by DFT, which in a few left the potential's cell as it was.", "In our tests the cohesive energies of 22 transition metals missed by 0.4 eV per atom on average, and a compound carries its elements' errors in proportion.", "The states at the Fermi level are averaged over about 0.1 eV.", "A label such as Mo1 counts that element's sites, in the structure's order.", "The formation energy is relative to bcc Mo and antiferromagnetic bcc Cr.", "Our list of phases has no other structure of this formula, so none was compared.", "r²SCAN puts the magnetic metals Cr, Fe and Co too low in energy beside many of their compounds, so one that has been made can seem unstable, most of all where that element is among its competing phases. In our tests, the formation energies of CoSb, Co₂P, Zr₂Co, HfCo₂, FeGe, FeSi and Cr₃Si lay about 0.1 to 0.2 eV per atom above measured ones, but those of Pt's alloys with Cr or Fe (CrPt₃, FePt, FePt₃ and Fe₃Pt) lay about as far below.", "r²SCAN can give a metal moments that are too large, or that the real one lacks, and can choose the wrong order."], "values": {"formation_energy_eV_per_atom": 0.131, "energy_above_hull_meV_per_atom": 131, "cohesive_energy_eV_per_atom": 4.55, "band_gap_eV": 0.0, "states_at_fermi_level_per_eV_per_atom": 0.32, "unenhanced_sommerfeld_coefficient_mJ_per_K2_per_mol_of_atoms": 0.75, "density_g_per_cm3": 8.76, "volume_Å3_per_atom": 14.48, "magnetic_order": "antiferromagnetic", "kind_of_order_is_decided_in_this_method": true, "net_moment_μB_per_formula_unit": 0.0, "dimensions_of_bonding": 3, "is_polar": false, "nearest_neighbours_Å": {"Mo–Mo": 2.61, "Cr–Cr": 2.62}, "neighbours": {"Mo1": "10 Mo (8 at 2.69 and 2 at 3.08 Å) and 4 Cr at 3.10 Å", "Mo2": "8 Mo (4 at 2.61 to 2.69 and 4 at 3.08 to 3.11 Å) and 6 Cr (4 at 2.68 and 2 at 3.04 Å)", "Cr": "7 Cr (4 at 2.62, 1 at 2.99 and 2 at 3.08 Å) and 7 Mo (4 at 2.68, 2 at 3.04 and 1 at 3.10 Å)"}, "lowest_mixture_of_other_formulas": [{"formula": "Mo", "share_of_atoms": 0.556}, {"formula": "Cr", "share_of_atoms": 0.444}], "energy_above_that_mixture_meV_per_atom": 131}, "structure": {"cell": {"a": 9.196, "c": 3.081}, "sites": [["Mo", "2a", 0, 0, 0], ["Mo", "8h", 0.3309, 0.3309, 0], ["Cr", "8i", 0.3375, 0, 0]], "relaxed_in": "r²SCAN", "before_relaxation": {"source": "a calculated one from the Alexandria database", "space_group": "I4/mmm", "cell": {"a": 9.119, "c": 3.057}, "sites": [["Mo", "2a", 0, 0, 0], ["Mo", "8h", 0.3311, 0.3311, 0], ["Cr", "8i", 0.3438, 0, 0]]}}, "run_times": {"relaxation_and_ground_state": ["The learned potential PET-OMat, first guess at the structure, which DFT may not use (9 atoms): 10 s on 4 vCPUs (AMD EPYC).", "r²SCAN single point, 17 runs: from 9 s (9 atoms, 81 k-points, spin-polarised) to 47 s (9 atoms, 375 k-points, spin-polarised, light settings) on 4 vCPUs (Intel Xeon), summing to 7.1 min.", "r²SCAN single point, 10 runs (18 atoms, spin-polarised): from 11 s (162 k-points, light settings) to 93 s (324 k-points, light settings) on 16 vCPUs (AMD EPYC), summing to 4.8 min.", "r²SCAN relaxation (9 atoms, 375 k-points, 6 steps): 17 s on 4 vCPUs (Intel Xeon).", "r²SCAN relaxation, 3 runs: from 11 s (9 atoms, 375 k-points, 7 steps) to 15 s (18 atoms, 144 k-points, spin-polarised, 8 steps) on 16 vCPUs (AMD EPYC), summing to 38 s.", "r²SCAN single point with band energies (18 atoms, 352 k-points, bands at 114 k-points, spin-polarised): 41 s on 16 vCPUs (AMD EPYC).", "Together these used 2.1 vCPU-hours."]}}